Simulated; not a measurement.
{"title": "First ligand exchange, on amorphous Si₃N₄ with 4.3 NH₂ and 4.3 NH per nm²: Ti(NMe₂)₄ binds at N–H and loses NMe₂ as HNMe₂", "sort": "first ligand exchange", "process": "Steps of this sort occur in a precursor's half-cycle of atomic layer deposition. These molecules and this surface are one of many combinations that were calculated for comparison, and need not be a working process.", "equation": "N–H* + Ti(NMe₂)₄ → N–Ti(NMe₂)₃* + HNMe₂", "notation": "A star marks what is bound to the surface. NMe₂ is dimethylamido.", "surface": "amorphous Si₃N₄ with 4.3 NH₂ and 4.3 NH per nm²", "molecules": ["Ti(NMe₂)₄, tetrakis(dimethylamido)titanium (TDMAT)", "HNMe₂, dimethylamine"], "series": [{"series": "on several surfaces: Ti(NMe₂)₄ binds at X–H and loses NMe₂ as HNMe₂", "what_changes": "the surface", "here": "amorphous Si₃N₄ with 4.3 NH₂ and 4.3 NH per nm²"}, {"series": "on amorphous Si₃N₄ with 4.3 NH₂ and 4.3 NH per nm²: M(NMe₂)₄ binds at N–H and loses NMe₂ as HNMe₂", "what_changes": "the central atom M", "here": "Ti"}, {"series": "on amorphous Si₃N₄ with 4.3 NH₂ and 4.3 NH per nm²: TiL₄ binds at N–H and loses L as HL", "what_changes": "the ligand L", "here": "NMe₂"}], "method": {"slab": "The slab was cut from a glass that learned NEP potentials quenched from the melt, and that r²SCAN+rVV10 relaxed to zero stress. Its lower part is held, and the cut bonds there are capped with H. The learned PET-MAD-S 1.6 annealed both the glass and the slab's top, and r²SCAN+rVV10 then chose among several forms. This is one patch of 1.2 nm² of one glass, whose sites differ from each other and from other patches'. Its top has tetrahedra that share an edge, which may be unusually reactive. For this record DFT relaxed all but the 39 held atoms of the slab's 105 (Si₃₁N₄₆H₂₈), in a periodic cell of 10.73 by 10.87 Å at 87° (1.16 nm²) that is 27.5 Å high. Any DFT that went into making the slab beforehand, as for its lattice constants, was done in our DFT code, another plane-wave PAW code.", "dft": "Plane-wave PAW DFT in VASP 6.6.1, with a cutoff of 500 eV, the Γ point alone, Gaussian smearing of 0.01 eV and a dipole correction. Each gas is one molecule in a box, at the same cutoff. The PAW datasets are VASP's C_GW_new, H_GW, N_GW_new, Si and Ti_sv_GW, whose projectors are applied in real space on slabs. Structures were converged on r²SCAN+rVV10's own forces, to 0.03 eV/Å unless a doubt says otherwise, by our optimiser, in which a learned potential only chooses the next point. Each energy is then a single point from a fresh start, with its total moment held at a whole number. Where a closed shell on a slab had orbitals that polarise easily, or a narrow gap, a start with opposed moments was tried too, and a triplet if that won, if the gap was narrow or, in r²SCAN+rVV10, if one atom had filled and empty levels close together. A molecule with a small gap was tried at other total moments. Other methods began from r²SCAN+rVV10's moments, and on a slab kept an open shell's total. The lowest state is given, and that search can miss a lower one. The values in HSE06-D3(BJ), rev-vdW-DF2 and RPBE are such single points on r²SCAN+rVV10's structures, and not those methods' own minima or saddles. RPBE has no dispersion term, so can put a state that dispersion binds, as it does a large adsorbed molecule, far too high. Short launches in RPBE start each run, seed its spins, and print the charges of r²SCAN+rVV10's orbitals, which they then hold still. Their energies and forces, of which VASP can warn, aren't used.", "search": "Paths were searched with the potential PET-MAD (PET-MAD-S 1.6, learned from r²SCAN without spin), with D3(BJ) added. From 24 choices of reacting atoms it relaxed 217 poses with the bonds half made, tried to climb from 32 of them to saddles, and drove the bonds from 20 other starts, and found 42 paths, repeats included. The choices were of these sorts: at an NH₂ bonded to one Si, with that group's own hydrogen; at an NH bonded to two Si, with that group's own hydrogen; at an NH₂ bonded to one Si, with the proton of a neighbour, an NH₂ bonded to one Si; at an NH₂ bonded to one Si, with the proton of a neighbour, an NH bonded to two Si; at an NH bonded to two Si, with that group's own hydrogen, from a start that also touches an NH₂ bonded to one Si; at an NH₂ bonded to one Si, with that group's own hydrogen, from a start that also touches an NH bonded to two Si; at an NH₂ bonded to one Si, with that group's own hydrogen, from a start that also touches an NH₂ bonded to one Si. A second learned potential made 190 further searches for saddles and relaxed 200 poses of the adsorbed gas. The path that is given began as the second potential's proposal. 8 of the lowest paths were then tried in DFT. The record gives one that runs downhill from the gas if there is one, and otherwise the lowest, preferring those without side reactions. Each saddle has a negative curvature in DFT, and was followed down on both sides. A lower path, or another reaction altogether, may exist. Any barrier between the gas and the path's start wasn't searched for in DFT.", "clusters": "A value “on a cluster” is the slab's in HSE06-D3(BJ), plus the named method's less HSE06-D3(BJ)'s on C8H29N5SiTi, which is cut from each structure around the reacting atoms, with H on its 3 cut bonds. A gas is its own cluster. Those runs are PySCF's, all-electron and scalar-relativistic (X2C), with density fitting and no counterpoise correction. The functionals are in x2c-TZVPPall with added diffuse functions, and the VV10 and rVV10 terms are evaluated on densities that were converged without them. Whatever the cluster leaves out, such as most of a molecule's binding by dispersion, stays the hybrid's. As a test of the cut, the change from r²SCAN+rVV10 to HSE06-D3(BJ) in the barrier differs by 0.04 eV between cluster and slab, or 8% of that value. In six other cases, ωB97M-V's values on a cluster lay a mean 0.07 eV (6%) from its values on the whole slab in our DFT code, mostly binding more, and 0.19 eV (25%) for one adsorption.", "zero_point_terms": "They are harmonic, from the vibrations of 17 atoms at and around the reacting bonds, with all the others held. Each is for r²SCAN+rVV10's own states, and needn't suit a method whose value is between others. None is given for a value whose free molecule isn't wholly among those atoms. DFT's are from central differences of 0.03 Å, which soften the turning of an X–H, so that a free H₂'s or HF's reads up to about 200i cm⁻¹. "}, "known_errors": ["This sort of step missed our check against measurements. Against 4 measured apparent activation energies, of silanes with silica's OH and of water with Al–CH₃, with zero-point terms added, r²SCAN+rVV10 was off by 0.27 eV on average (31% of their mean size), and too low in 2. On the same structures the error was 0.26 eV (30%) in HSE06-D3(BJ), 0.28 eV (33%) in rev-vdW-DF2, 0.48 eV (56%) in RPBE. Of 5 differences over 0.3 eV between those cases, r²SCAN+rVV10 had the right sign in 3, and was off by 0.45 eV (55%) on average. One reference was measured in supercritical CO₂, and one is our slope through two measured rates. No barrier of a metal precursor, or on a nitride, was checked. As a rough test of energies, one molecule's ligand exchanges in r²SCAN+rVV10 released this share of a whole cycle's measured heat, which includes the film's condensation: 72% for Al₂O₃. These checks, and any counts of repeated searches, are from calculations in our DFT code, another code. On our DFT code's structures for 81 cases, VASP's barriers and energies differed from that code's by a mean 0.016 eV in r²SCAN+rVV10 (1.4% of their mean size), by 0.009 eV or less in HSE06-D3(BJ) and RPBE (under 1%), and by 0.031 eV in rev-vdW-DF2 (3%). In the 38 quickest of 64 cases that were repeated whole, r²SCAN+rVV10's values differed by a median 0.013 eV (1%). But three of those searches ended with another path or site, and had values up to fourfold, or 1.5 eV, apart.", "In 97 random steps of this kind, searched with one potential, a second search with twice the tries found a path more than 0.1 eV lower, or one with no barrier, in 16, where barriers averaged 0.9 eV. Three slower ones hadn't ended, and neither search can find a mechanism that wasn't among its routes.", "In our DFT code, a finer k-mesh moved barriers and reaction energies by under 0.01 eV on average (under 1%), and by 0.17 eV at most.", "Energies are electronic ones, extrapolated to no smearing, with no zero-point, thermal or entropy terms and no spin–orbit coupling. They hold for this slab and coverage, and the slab's size wasn't varied for this case."], "reacting_bonds": {"site_and_mechanism": "at an NH₂ bonded to one Si, with that group's own hydrogen", "bonds_to_form": ["H102–N108", "Ti106–N100"], "bonds_to_break": ["N100–H102"], "bonds_free_to_break_or_stay": ["Ti106–N108"]}, "outcome": "One saddle was found on the path.", "values": [{"quantity": "barrier", "definition": "The energy of the saddle less that of the adsorbed complex. The path itself starts 0.18 eV above the latter, and no barrier between those two was calculated.", "eV": {"r²SCAN+rVV10": 0.5, "HSE06-D3(BJ)": 0.57, "rev-vdW-DF2": 0.52, "RPBE": 1.27, "ωB97M-V on a cluster": 0.67}, "agreement": "The slab's 3 methods with dispersion span 0.07 eV, or 14% of r²SCAN+rVV10's value.", "zero_point_term_to_add_eV": {"r²SCAN+rVV10": -0.09}}, {"quantity": "saddle's energy from the gas", "definition": "The energy of the saddle less that of the reactants apart. It's negative where the saddle lies below the gas's level.", "eV": {"r²SCAN+rVV10": -0.45, "HSE06-D3(BJ)": -0.51, "rev-vdW-DF2": -0.34, "RPBE": 1.75, "ωB97M-V on a cluster": -0.4}, "agreement": "The slab's 3 methods with dispersion agree on the sign, and span 0.17 eV, or 38% of r²SCAN+rVV10's value. RPBE, without dispersion, has the opposite sign to r²SCAN+rVV10."}, {"quantity": "reverse barrier", "definition": "The energy of the saddle less that of the path's end.", "eV": {"r²SCAN+rVV10": 0.44, "HSE06-D3(BJ)": 0.46, "rev-vdW-DF2": 0.41, "RPBE": 0.41, "ωB97M-V on a cluster": 0.6}, "agreement": "The slab's 3 methods with dispersion span 0.05 eV, or 11% of r²SCAN+rVV10's value.", "zero_point_term_to_add_eV": {"r²SCAN+rVV10": -0.15}}, {"quantity": "largest rise", "definition": "Each method's own largest rise from one state to a later one, between the reactants and the products, among the states that it calculated. In r²SCAN+rVV10 it's from the adsorbed complex to the saddle.", "eV": {"r²SCAN+rVV10": 0.5, "HSE06-D3(BJ)": 0.57, "rev-vdW-DF2": 0.52, "RPBE": 1.75, "ωB97M-V on a cluster": 0.67}, "agreement": "The slab's 3 methods with dispersion span 0.07 eV, or 14% of r²SCAN+rVV10's value.", "zero_point_term_to_add_eV": {"r²SCAN+rVV10": -0.09}}, {"quantity": "adsorption energy", "definition": "The energy of the adsorbed complex less that of the reactants apart. It's negative where the gas binds, before it reacts. Only places near the reacting sites were searched.", "eV": {"r²SCAN+rVV10": -0.96, "HSE06-D3(BJ)": -1.07, "rev-vdW-DF2": -0.87, "RPBE": 0.49, "ωB97M-V on a cluster": -1.07}, "agreement": "The slab's 3 methods with dispersion agree on the sign, and span 0.20 eV, or 21% of r²SCAN+rVV10's value. RPBE, without dispersion, has the opposite sign to r²SCAN+rVV10."}, {"quantity": "reaction energy", "definition": "The energy of the products apart less that of the reactants apart. It's negative where the step releases energy. The surface after was relaxed from this path's end, and may not be in its lowest form.", "eV": {"r²SCAN+rVV10": -0.73, "HSE06-D3(BJ)": -0.93, "rev-vdW-DF2": -0.64, "RPBE": 0.39, "ωB97M-V on a cluster": -0.93}, "agreement": "The slab's 3 methods with dispersion agree on the sign, and span 0.29 eV, or 40% of r²SCAN+rVV10's value. RPBE, without dispersion, has the opposite sign to r²SCAN+rVV10."}, {"quantity": "reaction energy to the lowest product found", "definition": "The same equation's energy, to the lowest product of a separate search over sites and conformers, which a learned potential proposed and DFT relaxed. No path to that product was calculated. This case's series take this value. Its route or site, before it relaxed: at an NH bonded to two Si, with that group's own hydrogen. In it N72 is bonded to Si69, Si59 and Ti106; Ti106 is bonded to N117, N126, N72 and N135.", "eV": {"r²SCAN+rVV10": -0.94, "HSE06-D3(BJ)": -1.16, "rev-vdW-DF2": -0.83, "RPBE": 0.25}, "agreement": "The slab's 3 methods with dispersion agree on the sign, and span 0.33 eV, or 35% of r²SCAN+rVV10's value. RPBE, without dispersion, has the opposite sign to r²SCAN+rVV10."}, {"quantity": "reaction energy before anything leaves", "definition": "The energy of the path's end less that of the reactants apart.", "eV": {"r²SCAN+rVV10": -0.9, "HSE06-D3(BJ)": -0.96, "rev-vdW-DF2": -0.75, "RPBE": 1.35, "ωB97M-V on a cluster": -1.0}, "agreement": "The slab's 3 methods with dispersion agree on the sign, and span 0.21 eV, or 23% of r²SCAN+rVV10's value. RPBE, without dispersion, has the opposite sign to r²SCAN+rVV10."}, {"quantity": "desorption energy of what leaves", "definition": "The energy of the products apart less that of the path's end. It includes the surface's relaxation afterwards, and no barrier to it was searched for.", "eV": {"r²SCAN+rVV10": 0.17, "HSE06-D3(BJ)": 0.04, "rev-vdW-DF2": 0.11, "RPBE": -0.95, "ωB97M-V on a cluster": 0.07}, "agreement": "The slab's 3 methods with dispersion agree on the sign, and span 0.13 eV, or 76% of r²SCAN+rVV10's value. RPBE, without dispersion, has the opposite sign to r²SCAN+rVV10.", "zero_point_term_to_add_eV": {"r²SCAN+rVV10": -0.07}}], "rate_constants": {"about": "log₁₀ of rates in s⁻¹ over one saddle at one site, by harmonic transition-state theory. Each takes its method's energies, and r²SCAN+rVV10's quantum vibrations of the atoms that the zero-point terms cover, with those under 50 cm⁻¹ raised to that. The spread is that of the methods with dispersion. It isn't the whole error, since tunnelling, other paths, anharmonic motion and the other atoms' entropy are left out. None is given where a barrier is too low for the theory, or from a molecule that the method binds by under 3kT. They haven't been checked against measurements, and aren't rates of growth or etching.", "tables": [{"of": "From the adsorbed complex over the saddle. The molecule can desorb instead, so this doesn't rank gases by how readily they react.", "rates": [{"celsius": 100, "log10_per_second": {"r²SCAN+rVV10": 6.7, "HSE06-D3(BJ)": 5.8, "rev-vdW-DF2": 6.4, "RPBE": null, "ωB97M-V on a cluster": 4.5}, "spread_in_decades": 2.2}, {"celsius": 200, "log10_per_second": {"r²SCAN+rVV10": 7.8, "HSE06-D3(BJ)": 7.2, "rev-vdW-DF2": 7.6, "RPBE": null, "ωB97M-V on a cluster": 6.1}, "spread_in_decades": 1.7}, {"celsius": 300, "log10_per_second": {"r²SCAN+rVV10": 8.6, "HSE06-D3(BJ)": 8.1, "rev-vdW-DF2": 8.4, "RPBE": null, "ωB97M-V on a cluster": 7.2}, "spread_in_decades": 1.4}, {"celsius": 400, "log10_per_second": {"r²SCAN+rVV10": 9.1, "HSE06-D3(BJ)": 8.7, "rev-vdW-DF2": 9.0, "RPBE": null, "ωB97M-V on a cluster": 7.9}, "spread_in_decades": 1.2}]}]}, "notes": ["HSE06-D3(BJ)'s exact exchange is on VASP's coarser grid (PRECFOCK = Fast). "], "states": {"about": "All of these are r²SCAN+rVV10's, unless a key names another method. An atom's number is its place in the cell, and a bonded neighbour is any atom within about 1.3 times the sum of the covalent radii, which at a saddle can be a mere contact. Energies count from the surface before the step, with any arriving gas far away. An imaginary wavenumber is from DFT's curvature along a direction that the optimiser's model gave, so its size is roughly a lower limit. Stiff vibrations are the harmonic ones above 1300 cm⁻¹, of the atoms around the reacting bonds alone. A slab's gap and edges are those of the whole thin slab at its k-points, surface states and underside included, so they aren't the material's own. Where a molecule has no bound empty level, its LUMO is a state of its box. The dipole is the whole cell's, and is positive where its positive end is on top. Bader's charges are left out where their basins were doubtful, and on a slab with covalent bonds between like atoms, where their signs can mislead. Hirshfeld's are on another scale, and are usually several times smaller. ", "in_order": [{"state": "the surface before the step", "is": "a minimum", "lengths_Å": {"N100–H102": 1.01}, "stiff_vibrations_per_cm": [1567, 3483, 3569], "bonded_neighbours_Å": {"N100": "H102 1.01, H101 1.01, Si64 1.74", "H102": "N100 1.01"}, "hirshfeld_charges_e": {"N100": -0.28, "H102": 0.11}, "gap_eV": {"r²SCAN+rVV10": 3.74, "HSE06-D3(BJ)": 4.34}, "band_edges_from_the_vacuum_eV": {"r²SCAN+rVV10": {"highest_filled": -4.52, "lowest_empty": -0.78}, "HSE06-D3(BJ)": {"highest_filled": -5.18, "lowest_empty": -0.83}}, "dipole_e_Å": 0.48}, {"state": "the arriving gas", "is": "a molecule of TiC₈H₂₄N₄", "lengths_Å": {"Ti106–N108": 1.91}, "bonded_neighbours_Å": {"Ti106": "N135 1.91, N108 1.91, N117 1.91, N126 1.91", "N108": "C109 1.44, C107 1.45, Ti106 1.91"}, "hirshfeld_charges_e": {"N108": -0.27}, "homo_lumo_gap_eV": {"r²SCAN+rVV10": 3.45, "HSE06-D3(BJ)": 4.54}}, {"state": "the adsorbed complex", "is": "a minimum off the path, the lowest that was found with the gas whole, which may lie at another site", "energy_eV": -0.96, "lengths_Å": {"Ti106–N108": 1.95, "N108–H102": 2.08, "Ti106–H102": 2.9}, "bonded_neighbours_Å": {"H102": "N100 1.02", "Ti106": "N135 1.89, N126 1.91, N117 1.92, N108 1.95", "N108": "C109 1.45, C107 1.45, Ti106 1.95"}, "hirshfeld_charges_e": {"H102": 0.07, "N108": -0.26}, "gap_eV": {"r²SCAN+rVV10": 3.14, "HSE06-D3(BJ)": 4.23}, "dipole_e_Å": 0.5}, {"state": "the path's start", "is": "a minimum", "energy_eV": -0.78, "lengths_Å": {"H102–N108": 2.22, "Ti106–N100": 2.55, "N100–H102": 1.02, "Ti106–N108": 1.97}}, {"state": "the saddle", "is": "a saddle", "energy_eV": -0.45, "lengths_Å": {"H102–N108": 1.3, "Ti106–N100": 2.3, "N100–H102": 1.28, "Ti106–N108": 2.14}, "angles_deg": {"N100–H102–N108": 148, "Ti106–N108–H102": 74, "H102–N100–Ti106": 68, "N108–Ti106–N100": 68}, "imaginary_wavenumber_per_cm": 1068, "bonded_neighbours_Å": {"N100": "H101 1.02, H102 1.28, Si64 1.72, Ti106 2.30", "H102": "N100 1.28, N108 1.30", "Ti106": "N135 1.91, N126 1.92, N117 1.95, N108 2.14, N100 2.30", "N108": "H102 1.30, C109 1.45, C107 1.45, Ti106 2.14"}, "hirshfeld_charges_e": {"N100": -0.35, "H102": 0.05, "N108": -0.2}, "gap_eV": {"r²SCAN+rVV10": 2.89, "HSE06-D3(BJ)": 3.91}, "dipole_e_Å": 0.44}, {"state": "the path's end", "is": "a minimum", "energy_eV": -0.9, "lengths_Å": {"H102–N108": 1.02, "Ti106–N100": 2.08, "N100–H102": 2.31, "Ti106–N108": 2.28}, "bonded_neighbours_Å": {"N100": "H101 1.03, Si64 1.70, Ti106 2.08", "H102": "N108 1.02", "Ti106": "N135 1.90, N126 1.93, N117 2.00, N100 2.08, N108 2.28", "N108": "H102 1.02, C109 1.47, C107 1.47, Ti106 2.28"}, "hirshfeld_charges_e": {"N100": -0.43, "H102": 0.1, "N108": -0.13}, "gap_eV": {"r²SCAN+rVV10": 2.88, "HSE06-D3(BJ)": 3.91}, "dipole_e_Å": 0.54}, {"state": "the surface after the step", "is": "a minimum", "lengths_Å": {"Ti106–N100": 1.92}, "stiff_vibrations_per_cm": [3382], "bonded_neighbours_Å": {"N100": "H101 1.03, Si64 1.72, Ti106 1.92", "Ti106": "N135 1.89, N117 1.92, N100 1.92, N126 1.93"}, "hirshfeld_charges_e": {"N100": -0.41}, "gap_eV": {"r²SCAN+rVV10": 2.9, "HSE06-D3(BJ)": 4.04}, "band_edges_from_the_vacuum_eV": {"r²SCAN+rVV10": {"highest_filled": -4.34, "lowest_empty": -1.44}, "HSE06-D3(BJ)": {"highest_filled": -4.99, "lowest_empty": -0.95}}, "dipole_e_Å": 0.61}, {"state": "the leaving gas", "is": "a molecule of C₂H₇N", "lengths_Å": {"H102–N108": 1.01}, "bonded_neighbours_Å": {"H102": "N108 1.01", "N108": "H102 1.01, C109 1.45, C107 1.45"}, "hirshfeld_charges_e": {"H102": 0.1, "N108": -0.17}, "homo_lumo_gap_eV": {"r²SCAN+rVV10": 5.13, "HSE06-D3(BJ)": 5.61}}]}, "structures": {"about": "Positions in Å of the reacting groups and the atoms that hold them, with the vacuum along +z. The slab is periodic in its plane, so two bonded atoms may be printed a cell apart. The minima and saddles are r²SCAN+rVV10's.", "the path's start": "Si64 7.91 7.49 12.53; N100 7.01 7.38 14.03; H101 6.00 7.45 13.97; H102 7.19 6.50 14.50; Ti106 6.82 8.25 16.42; C107 9.16 6.29 16.11; N108 7.84 6.57 16.63; C109 7.57 5.74 17.78; H110 9.96 6.58 16.81; H111 9.29 5.21 15.90; H112 9.34 6.82 15.17; H113 7.69 4.67 17.53; H114 6.54 5.88 18.13; H115 8.24 5.96 18.63; C116 7.62 9.20 19.09; N117 6.55 8.64 18.29; C118 5.47 8.19 19.14; H119 8.01 8.46 19.82; H120 8.46 9.51 18.46; H121 7.29 10.07 19.67; H122 4.68 7.73 18.55; H123 5.02 9.03 19.71; H124 5.82 7.46 19.88; C125 7.24 11.23 16.41; N126 7.69 9.93 15.98; C127 9.12 9.90 15.79; H128 6.15 11.25 16.54; H129 7.50 12.01 15.68; H130 7.69 11.52 17.37; H131 9.47 8.90 15.53; H132 9.44 10.55 14.96; H133 9.67 10.22 16.69; C134 3.94 9.02 16.29; N135 4.95 8.01 16.02; C136 4.35 6.73 15.70; H137 4.41 9.95 16.63; H138 3.35 9.26 15.40; H139 3.24 8.69 17.07; H140 5.11 5.96 15.60; H141 3.65 6.40 16.50; H142 3.77 6.76 14.77", "the saddle": "Si64 7.89 7.49 12.57; N100 6.97 7.42 14.03; H101 6.05 7.04 13.83; H102 7.44 6.61 14.90; Ti106 6.82 8.28 16.16; C107 9.31 6.33 16.09; N108 7.86 6.41 16.11; C109 7.29 5.40 16.99; H110 9.78 6.76 17.00; H111 9.64 5.29 16.01; H112 9.70 6.86 15.22; H113 7.55 4.39 16.65; H114 6.19 5.48 17.00; H115 7.63 5.52 18.03; C116 7.96 8.61 18.87; N117 6.77 8.31 18.11; C118 5.76 7.75 18.97; H119 8.38 7.72 19.36; H120 8.74 9.04 18.23; H121 7.76 9.34 19.67; H122 4.86 7.50 18.40; H123 5.47 8.47 19.76; H124 6.10 6.84 19.48; C125 7.36 11.23 16.52; N126 7.71 9.96 15.94; C127 9.14 9.88 15.68; H128 6.28 11.31 16.68; H129 7.65 12.07 15.86; H130 7.86 11.38 17.49; H131 9.41 8.89 15.31; H132 9.46 10.58 14.90; H133 9.74 10.08 16.59; C134 4.05 9.31 16.46; N135 4.92 8.26 15.98; C136 4.17 7.11 15.52; H137 4.64 10.09 16.95; H138 3.47 9.77 15.65; H139 3.34 8.92 17.21; H140 4.82 6.26 15.28; H141 3.46 6.76 16.29; H142 3.59 7.32 14.61", "the path's end": "Si64 7.88 7.51 12.59; N100 6.96 7.50 14.02; H101 6.24 6.78 13.86; H102 7.54 5.62 15.22; Ti106 6.79 8.03 16.01; C107 9.22 6.08 16.24; N108 7.75 5.97 16.15; C109 7.22 5.04 17.15; H110 9.49 6.66 17.12; H111 9.68 5.09 16.31; H112 9.59 6.57 15.34; H113 7.62 4.03 16.99; H114 6.13 5.01 17.10; H115 7.51 5.38 18.15; C116 7.98 8.54 18.79; N117 6.85 8.06 18.01; C118 5.88 7.47 18.91; H119 8.47 7.72 19.35; H120 8.73 9.01 18.15; H121 7.67 9.28 19.54; H122 5.04 7.05 18.35; H123 5.48 8.22 19.61; H124 6.31 6.67 19.53; C125 7.24 10.99 16.46; N126 7.66 9.75 15.87; C127 9.08 9.71 15.63; H128 6.16 11.01 16.61; H129 7.49 11.84 15.81; H130 7.73 11.17 17.44; H131 9.39 8.73 15.25; H132 9.40 10.43 14.85; H133 9.67 9.93 16.54; C134 4.03 8.96 16.61; N135 4.89 7.97 16.01; C136 4.15 6.90 15.38; H137 4.61 9.65 17.23; H138 3.48 9.54 15.85; H139 3.28 8.48 17.27; H140 4.80 6.07 15.09; H141 3.40 6.48 16.07; H142 3.62 7.22 14.47"}, "run_times": ["search for the step's paths with the learned potential PET-MAD and D3(BJ) (142 atoms): 5,030 s on 16 vCPUs (Intel Xeon).", "first guesses at the step's saddles with the learned potential PET-MAD and D3(BJ) (142 atoms): 488 s on 16 vCPUs (Intel Xeon).", "searches for saddles and their ends with a learned potential, and not DFT, 3 runs (142 atoms): 21 to 92 s each on one shared H100.", "relaxations with a learned potential, and not DFT, 2 runs (132 to 142 atoms): 46 to 70 s each on one shared H100.", "checks of the proposed structures with the learned potential PET-MAD and D3(BJ), 2 runs (142 atoms): 109 to 531 s each on 8 vCPUs (AMD EPYC, Intel Xeon).", "search for the lowest product with the learned potential PET-MAD and D3(BJ) (142 atoms): 857 s on 16 vCPUs (AMD EPYC).", "single points of a molecule or a capped cluster in HSE06-D3(BJ), ωB97M-V, r²SCAN+rVV10, in a triple-zeta basis, in PySCF, 2 runs (7 to 10 atoms): 34 to 36 s each on 8 vCPUs (AMD EPYC, Intel Xeon).", "single points of a molecule or a capped cluster in HSE06-D3(BJ), ωB97M-V, r²SCAN+rVV10, in a triple-zeta basis, in PySCF, 5 runs (34 to 44 atoms): 313 to 619 s each on 16 vCPUs (AMD EPYC, Intel Xeon)."]}